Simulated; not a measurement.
{"formula": "CuN3", "space_group": "I4_1/amd", "property": "a U for most anions' p and metals' d shells, and the gap", "method": {"name": "ACBN0, starting from the crystal as relaxed in r²SCAN", "program": "Octopus 16.4", "run_in": "PBEsol+U by ACBN0", "as_run": ["Octopus calculated a U, less its J, for each shell below, from its own orbitals and occupations by ACBN0, self-consistently in PBEsol, without spin or spin–orbit coupling and with no atom moved."], "in_general": "ACBN0 gives most anions' p shells and most metals' filled or filling d shells a U, from their Hartree–Fock energy, self-consistently in PBEsol without spin–orbit coupling. Its orbitals aren't orthogonalised, which can change gaps by 1 eV. A magnet starts from its ground state's order, and its orbitals' states aren't searched. On 67 crystals, four magnetic, our tests missed measured gaps by 0.5 eV on average, and by up to 2.4. Our own scripts read the gaps from them."}, "notes": ["Octopus calculated a U, less its J, for each shell below, from its own orbitals and occupations by ACBN0, self-consistently in PBEsol, without spin or spin–orbit coupling and with no atom moved.", "The band edges were sought on the k-mesh, and at the ground state's own edges and nearest valleys."], "caution": "Some of these results are doubtful; see the notes after them.", "structure": {"origin_choice": 2, "cell": {"a": 8.355, "c": 5.779}, "sites": [["Cu", "8c", 0, 0, 0], ["N", "8d", 0, 0, 0.5], ["N", "16h", 0, 0.0562, 0.6864]], "relaxed_in": "r²SCAN", "starting_structure": "a measured one from the Crystallography Open Database"}, "values": {"band_gap_by_ACBN0_in_eV": null, "mean_U_of_the_most_electronegative_anion's_p_shell_by_ACBN0_in_eV": null}, "notes_on_the_results": {"notes": ["Warning: ACBN0 is not settled, since it gives N's p shell a U of 17 eV, which is near the unscreened value or above it. In our tests that happened where neighbouring atoms' orbitals overlap much, as in diamond. So the values below may be far off, and don't count as results.", "Hubbard U: Cu 3d 8.55 to 8.65, N1 2p 16.63 to 17.08 and N2 2p 5.84 eV. No other shell gets one. A state counts towards a U by its share on that shell, so the U is smaller, often by half, where the shell's band mixes with another.", "Band gap: those U's give 2.03 eV. It is direct. In plain PBEsol, on the same structure, the gap is 1.15 eV."], "on_the_method": {"caveats": ["Warning: ACBN0 is not settled, since it gives N's p shell a U of 17 eV, which is near the unscreened value or above it. In our tests that happened where neighbouring atoms' orbitals overlap much, as in diamond. So the values below may be far off, and don't count as results."]}}, "run_times": {"this_calculation": ["Octopus, PBEsol ACBN0 self-consistent DFT+U ground state with a second run without U (16 atoms, 16 k-points, 34×40×40 real-space grid): 21 min on 16 vCPUs (AMD EPYC)."]}}